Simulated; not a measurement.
{"formula": "SrV2O2F8", "space_group": "C2/m", "property": "Seebeck coefficient against doping and temperature", "of": {"carriers": "electrons"}, "method": {"name": "Boltzmann equation at a constant relaxation time, on HSE06's bands with spin–orbit coupling, as our own script fitted them to its levels and r²SCAN's", "program": "The DFT code and BoltzTraP2 26.3.1", "known_error": "In our only tests with gaps over 1 eV in r²SCAN, on three oxides and TiCoSb, whose gaps reach 2.2 eV, it fell short of all 14 measured coefficients, typically by a third."}, "notes": ["BoltzTraP2 interpolated the bands from 226 k-points that symmetry leaves distinct, and misses further points near the edges by about 1 meV.", "Each mass is that of one parabolic band with as many electrons and the same conductivity or Seebeck coefficient.", "While one sign of carrier conducts, the coefficient depends on how the relaxation time changes with energy, and not on its length. The second set of values has scattering in proportion to the density of states, which in doped crystals missed measurements by more, nearly always falling short, and sometimes had the wrong sign.", "Doping only moves the Fermi level in the static crystal's bands, which is crude at 10²¹ per cm³. Phonon drag and polarons are left out, and whether the crystal can be so doped or so heated isn't calculated.", "The remaining notes are on the crystal's structure and ground state.", "In our tests on thirteen oxides of pentavalent V, the gap in r²SCAN was from 13% narrower than the measured one to 30% wider, and more often wider."], "caution": "Some of these results are doubtful; see the notes after them.", "structure": {"cell": {"a": 7.466, "b": 7.638, "c": 7.207, "beta": 116.1}, "sites": [["Sr", "2a", 0, 0, 0], ["V", "4i", 0.3461, 0, 0.7369], ["O", "4i", 0.3223, 0, 0.5116], ["F", "4i", 0.0954, 0, 0.7103], ["F", "4i", 0.3801, 0, 0.0963], ["F", "8j", 0.1433, 0.2683, 0.2048]], "relaxed_in": "r²SCAN+rVV10", "starting_structure": "a guess, made by putting other elements into another crystal's structure, and relaxing or resizing it with learned potentials"}, "values": {"net_doping_per_cm3": [1e+18, 1e+19, 1e+20, 1e+21], "seebeck_coefficient_microvolt_per_K": {"300 K": [-788, -590, -392, -199], "600 K": [-837, -638, -440, -240], "900 K": [-848, -650, -451, -250]}, "seebeck_coefficient_with_scattering_by_density_of_states_microvolt_per_K": {"300 K": [-729, -531, -333, -138], "600 K": [-800, -601, -403, -204], "900 K": [-825, -626, -428, -227]}, "seebeck_coefficient_by_axis_microvolt_per_K": {"best conducting": {"300 K": [-788, -590, -392, -199], "600 K": [-838, -639, -441, -241], "900 K": [-849, -651, -452, -251]}, "second": {"300 K": [-789, -590, -392, -200], "600 K": [-836, -638, -439, -239], "900 K": [-848, -649, -451, -249]}, "third": {"300 K": [-780, -582, -384, -191], "600 K": [-825, -627, -428, -228], "900 K": [-839, -640, -442, -240]}}, "conductivity_over_relaxation_time_1e18_per_ohm_m_s": {"300 K": [0.0016, 0.016, 0.16, 1.4], "600 K": [0.00081, 0.0081, 0.08, 0.75], "900 K": [0.00053, 0.0053, 0.053, 0.5]}, "conductivity_over_relaxation_time_by_axis_1e18_per_ohm_m_s": {"best conducting": {"300 K": [0.0024, 0.024, 0.24, 2.1], "600 K": [0.0012, 0.012, 0.12, 1.1], "900 K": [0.0008, 0.008, 0.079, 0.75]}, "second": {"300 K": [0.0024, 0.024, 0.23, 2.1], "600 K": [0.0012, 0.012, 0.12, 1.1], "900 K": [0.00076, 0.0076, 0.076, 0.72]}, "third": {"300 K": [0.00012, 0.0012, 0.011, 0.1], "600 K": [5.3e-05, 0.00053, 0.0053, 0.049], "900 K": [3.3e-05, 0.00033, 0.0033, 0.031]}}, "fermi_level_above_the_conduction_band_bottom_eV": {"300 K": [-0.19, -0.13, -0.07, 0.0], "600 K": [-0.43, -0.31, -0.19, -0.07], "900 K": [-0.69, -0.51, -0.33, -0.15]}, "conductivity_mass_in_electron_masses": {"300 K": [17, 17, 17, 20], "600 K": [35, 35, 35, 38], "900 K": [53, 53, 53, 56]}, "seebeck_mass_in_electron_masses": {"300 K": [9.8, 9.8, 9.8, 9.5], "600 K": [7.1, 7.1, 7.1, 6.7], "900 K": [5.2, 5.2, 5.2, 4.9]}, "highest_power_factor_over_relaxation_time_1e10_W_per_m_K2_s": {"300 K": 5.7, "600 K": 4.3, "900 K": 3.1}, "doping_at_that_power_factor_per_cm3": {"300 K": 1e+21, "600 K": 1e+21, "900 K": 1e+21}, "seebeck_coefficient_at_that_power_factor_microvolt_per_K": {"300 K": -199, "600 K": -240, "900 K": -250}, "gap_of_these_bands_eV": 5.27}, "ground_state": {"method": "r²SCAN+rVV10", "program": "dft", "energy_above_hull_meV_per_atom": 0, "magnetic_order": "none"}, "notes_on_the_results": {"notes": ["The electrons are so heavy that they may hop rather than move in bands, which the calculation assumes.", "The bands are r²SCAN's, corrected by a fit to HSE06's own levels at 40 k-points. Near the edges the fit misses a point that is left out of it by about 3 meV, on average.", "The bands have a gap of 5.27 eV, against a gap of 3.64 eV in r²SCAN with spin–orbit coupling.", "Within 0.3 eV of their bottom, the conduction bands have minima at Γ (one valley) and at the zone-boundary point k = (0, 0, 0.5) (one valley, 0.05 eV higher). Here k is in the reciprocal axes of the conventional cell. Valleys with a barrier of under 15 meV between them count as one.", "The values without an axis are for grains of all orientations side by side. In so low a symmetry the axes are the conductivity's principal ones, which are found anew at each doping and temperature. It can conduct under 5% as well along the third as it does at best, so the coefficient there is of little use.", "The highest power factor is sought among the dopings of 10¹⁷ to 10²¹ per cm³ that give the coefficient the carriers' own sign, and leave the Fermi level within 0.5 eV of the gap. At 300, 600 and 900 K it is still rising at one of those limits."]}, "run_times": {"this_property": ["r²SCAN single point, 2 runs (13 atoms): 11 s (54 k-points) and 20 s (243 k-points) on 4 vCPUs (AMD EPYC).", "r²SCAN single point with band energies (13 atoms, 54 k-points, bands at 89 k-points): 8 s on 16 vCPUs (AMD EPYC).", "r²SCAN single point with band energies (13 atoms, 54 k-points, bands at 5 k-points): 10 s on 4 vCPUs (AMD EPYC).", "r²SCAN+SOC single point with band energies, 5 runs (13 atoms, 54 k-points): from 11 s (bands at 10 k-points) to 25 s (bands at 73 k-points) on 16 vCPUs (AMD EPYC), summing to 90 s.", "Gaussian-process model of a hybrid's correction to the bands, 3 runs: 1 to 2 s each on 4 vCPUs (AMD EPYC), summing to 5 s.", "HSE06+SOC single point with band energies, 2 runs (13 atoms, 3×3×3 k-mesh, light settings): 55 s (bands at 18 k-points) and 63 s (bands at 12 k-points) on 16 vCPUs (AMD EPYC).", "BoltzTraP2, band interpolation and Boltzmann transport (13 atoms, 11 bands, 226 irreducible k-points): 3 s on 4 vCPUs (AMD EPYC).", "BoltzTraP2, band interpolation and search for valleys (13 atoms, 11 bands, 226 irreducible k-points): 1 s on 4 vCPUs (AMD EPYC).", "Together these used 61 vCPU-minutes."]}}